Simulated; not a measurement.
{"formula": "BiMg2O2(PO4)", "space_group": "Pnma", "property": "Bader charges", "method": {"name": "r²SCAN, with Bader's analysis of the density", "program": "our DFT code", "known_error": "In our tests on over 100 crystals, our DFT code's and VASP's mean charges of an element differed by 0.01 e in the median, and by about 0.3 e at most, in perchlorates, where our DFT code's match a calculation with all the electrons."}, "notes": ["Sites are numbered by element in the order of the structure's list, and are given only where an element's atoms differ by 0.05 e or more.", "A Bader charge is not an oxidation state: in a salt it's usually smaller, and in an alloy it also counts how the atoms share the space.", "Our own script averages the atoms' charges, and gives any maximum of the density on a bond between two like atoms of a non-metal or metalloid to those atoms.", "The values leave out spin–orbit coupling.", "The remaining notes are on the crystal's structure and ground state.", "With spin–orbit coupling a gap in r²SCAN is usually too narrow, so it needn't be nearer the real one than the gap without."], "caution": "The crystal's structure or ground state is in some doubt; see the notes after the results.", "structure": {"cell": {"a": 11.901, "b": 5.286, "c": 7.808}, "sites": [["Bi", "4c", 0.0971, 0.25, 0.0088], ["Mg", "4c", 0.4011, 0.25, 0.1906], ["Mg", "4c", 0.4058, 0.25, 0.7984], ["P", "4c", 0.1983, 0.25, 0.4823], ["O", "4c", 0.2551, 0.25, 0.3068], ["O", "4c", 0.284, 0.25, 0.6274], ["O", "8d", 0.0045, 0.5019, 0.8281], ["O", "8d", 0.1245, 0.0077, 0.4946]], "relaxed_in": "r²SCAN", "starting_structure": "a calculated one from the Materials Project"}, "values": {"mean_charges_e": {"Bi": 1.91, "Mg": 1.77, "P": 3.89, "O": -1.56}, "charges_of_unlike_sites_e": {"O1": -1.62, "O2": -1.62, "O3": -1.4, "O4": -1.65}, "mean_basin_volumes_Å3": {"Bi": 20.0, "Mg": 5.0, "P": 2.7, "O": 15.0}}, "ground_state": {"method": "r²SCAN", "program": "our DFT code", "energy_above_hull_meV_per_atom": 0, "magnetic_order": "none"}, "notes_on_the_results": {"notes": ["The remaining notes are on the crystal's structure and ground state.", "The ground state's band edges weren't searched for again with spin–orbit coupling, so its gap with that may be too wide.", "Without spin–orbit coupling, a wide gap in r²SCAN of an oxide of Bi is typically within about 10% of the measured edge of absorption."]}, "run_times": {"this_property": ["Our DFT code, r²SCAN single point with Bader charges (40 atoms, 96 k-points): 32 s on 16 vCPUs (AMD EPYC)."]}}